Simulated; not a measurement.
{"formula": "KGdGeS4", "space_group": "P2_1", "property": "magnetic ground state among collinear orders", "method": {"name": "r²SCAN+rVV10", "program": "dft", "known_error": "On compounds whose moments are Gd's in our tests, it told rightly whether a magnet has a net moment or is an antiferromagnet in 74 of 88, and gave a net moment to 14 of the 68 antiferromagnets. Its competing phases and elements may have used one too. Put on one zero, their energies agreed within 0.13 meV per atom in nine of ten, but about one magnetic run in fifty ended in another state."}, "notes": ["The moments are spins alone, and a site's is that within a sphere whose radius is about 0.4 of its atom's shortest bond.", "The gap in r²SCAN+rVV10 is typically 20 to 30% too narrow, by our tests."], "caution": "Some of these results are doubtful; see the notes after them.", "values": {"magnetic_order": "antiferromagnetic", "kind_of_order_is_decided_in_this_method": false, "net_moment_μB_per_formula_unit": 0.0, "site_moments_μB": {"Gd": [6.98, -6.98]}, "list_of_orders": [{"order": "the ground state's order (spins opposed in all of the Gd–Gd pairs at 4.38 Å, all at 5.11 Å, none at 6.50 Å and all at 8.07 Å)", "energy_meV_per_magnetic_atom": -0.3}, {"order": "spins opposed in all of the Gd–Gd pairs at 4.38 Å, all at 5.11 Å, none at 6.50 Å and none at 8.07 Å", "energy_meV_per_magnetic_atom": -0.3}, {"order": "spins opposed in all of the Gd–Gd pairs at 4.38 Å, none at 5.11 Å, all at 6.50 Å and all at 8.07 Å", "energy_meV_per_magnetic_atom": -0.2}, {"order": "spins opposed in half of the Gd–Gd pairs at 4.38 Å, half at 5.11 Å, none at 6.50 Å and half at 8.07 Å", "energy_meV_per_magnetic_atom": -0.2}, {"order": "parallel spins", "energy_meV_per_magnetic_atom": 0}]}, "structure": {"cell": {"a": 6.497, "b": 6.655, "c": 8.528, "beta": 107.82}, "sites": [["K", "2a", 0.2378, 0, 0.437], ["Gd", "2a", 0.2701, 0.0151, 0.9472], ["Ge", "2a", 0.2788, 0.4811, 0.1794], ["S", "2a", 0.0785, 0.4787, 0.3428], ["S", "2a", 0.0707, 0.4206, 0.9252], ["S", "2a", 0.4726, 0.7418, 0.7749], ["S", "2a", 0.4847, 0.7519, 0.2085]], "relaxed_in": "r²SCAN+rVV10", "starting_structure": "a calculated one from the Materials Project"}, "ground_state": {"method": "r²SCAN+rVV10", "program": "dft", "energy_above_hull_meV_per_atom": 0}, "notes_on_the_results": {"notes": ["By their coarse meshes of k-points, the list's energies can be several meV off.", "The lowest orders that were compared lie within 1 meV per magnetic atom of each other, so in this method the crystal would order only below about 10 K, if at all, unless other pairs of spins couple more strongly.", "The magnetic order is undecided, since the lowest states are too close to rank with confidence. One of them has a net moment of 7.0 μB per formula unit, and the values are for another. Spins are opposed in all of the Gd–Gd pairs at 4.38 Å and in all at 5.11 Å. The spins form alternating (010) layers, 3.3 Å apart.", "This is the lowest state found from ten collinear starts. The list's distances and energies, per Gd, are from rougher runs with fewer k-points, on the structure relaxed from parallel spins. With the full k-points, and relaxed only where that promised a gain, this state lies 0.3 meV per Gd below parallel spins. Relaxing this order promised next to no gain, so its structure is the one to which the parallel start relaxed. The gap depends on the order: in r²SCAN+rVV10 and on the same k-points, another state, with a net moment of 7.0 μB per formula unit, has a gap that is 0.08 eV narrower. The list leaves out further states, from −0.2 up."]}}